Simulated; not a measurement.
{"material": "amorphous Sn₆₅In₂₀W₁₅ oxide", "family": "amorphous oxide semiconductors", "design": {"base": "Sn", "second": "In", "second_percent": 20, "third": "W", "third_percent": 15, "fourth": null, "fourth_percent": 0}, "nominal_atomic_percent": {"In": 6.56, "O": 67.21, "Sn": 21.31, "W": 4.92}, "method": "One cell of this glass, which learned potentials quenched from the melt and DFT then relaxed. One cell's values scatter about the glass's. Springs kept the hot anions from pairing. So fast a quench leaves more disorder than a real glass has, and the composition may really crystallise or unmix. VASP then calculated the cells in r²SCAN+rVV10 at one k-point, without spin. A cell counts as relaxed if no force is over 0.15 eV/Å. A learned potential proposes how the ions follow a strain or a field, and directions in which it slides are pinned. That can leave one cell's modulus a fifth too high. The moduli are Voigt's averages, an upper bound. Neighbours are counted within 1.32 times the cation's usual distance to its three nearest anions, and their means are over the cations. The mean bond length averages each kind of bond's median. The formation energy is from the elements' crystals and molecules, whose runs had their own cutoff and k-meshes, with no correction. The electrons' responses are plain r²SCAN's. ε∞ is from our DFT code, by perturbation theory on a 3×3×3 mesh, with the cells as VASP had relaxed them. The ions' part of κ is VASP's, with Born charges from a finite field at one k-point. The spectrum is VASP's, of independent electrons on a 3×3×3 mesh, with the empty bands raised by HSE06's shift. Tauc's line is fitted where α is 30,000 to 200,000 per cm, and no gap is given where it ends well below the cells' lowest transitions. The index is at 633 nm, from our DFT code's ε∞, with that spectrum's dispersion.", "check_against_measurements": {"summary": "Against measurements on dense films and bulk glasses of oxides and oxynitrides, this method's mean error, and its root-mean-square error in a change, were: density 1% low and 5% (45 cases); Young's modulus 18% low and 21% (29 cases); index 1% high and 3% (34 cases); dielectric constant κ 3% low and 37% (76 cases); Tauc gap 13% low and 23% (31 cases, and 1 with no value). Over amorphous materials of all sorts, they were 1% high and 2% for 50 bond lengths, and 1% high and 13% for 53 coordination numbers. No formation energy or thermal conductivity was compared. Those cases had ε∞ from VASP's finite field at one k-point, so the index and κ with our DFT code's ε∞ haven't been compared with measurements.", "properties": {"density": {"bar": "met", "least_change_taken_as_resolved": "12%"}, "Young's modulus": {"bar": "missed, with an error in a change of 21% (23% among films), against a bar of 11% and 64% for predicting no change", "least_change_taken_as_resolved": "26%"}, "refractive index": {"bar": "missed, with an error in a change of 4.1% among films, against a bar of 3.5% and 19% for predicting no change", "least_change_taken_as_resolved": "7%"}, "dielectric constant κ": {"bar": "missed, with an error in a change of 37% (45% among films), against a bar of 15% and 90% for predicting no change", "least_change_taken_as_resolved": "57%"}, "mean bond length": {"bar": "missed, with an error in a change of 2.7% among films, against a bar of 2% and 22% for predicting no change", "least_change_taken_as_resolved": "4%"}, "mean coordination number": {"bar": "missed, with an error in a change of 13% (15% among films), against a bar of 10% and 69% for predicting no change", "least_change_taken_as_resolved": "17%"}}}, "atoms_in_the_cell": {"In": 6, "O": 68, "Sn": 22, "W": 5}, "density_g_per_cm3": 6.445, "youngs_modulus_gpa": 84.421, "mean_coordination": 5.636, "mean_bond_length_angstrom": 2.039, "formation_energy_ev_per_atom": -1.811, "static_dielectric_constant": 13.836, "refractive_index": 2.085, "tauc_gap_ev": 2.983, "bulk_modulus_gpa": 67.663, "shear_modulus_gpa": 32.669, "electronic_dielectric_constant": 4.144, "hse06_gap_between_levels_at_gamma_ev": 2.823, "failures": [], "structure_from_the_learned_potential": {"cubic_cell_side_angstrom": 11.129, "positions_angstrom": {"In": [[8.604, 4.844, 0.493], [8.156, 9.227, 2.99], [8.063, 10.842, 5.87], [5.873, 3.338, 0.726], [2.942, 0.364, 5.012], [4.776, 3.594, 5.474]], "O": [[7.102, 6.379, 6.877], [9.858, 5.196, 2.212], [2.869, 10.487, 6.923], [3.788, 1.142, 3.23], [9.14, 7.841, 1.514], [5.853, 10.715, 10.602], [4.384, 0.668, 8.707], [2.886, 8.996, 3.296], [1.034, 2.433, 3.664], [9.485, 2.3, 8.405], [4.589, 7.782, 5.856], [7.57, 3.654, 7.455], [5.491, 7.326, 3.198], [7.376, 3.77, 2.528], [7.263, 0.548, 7.719], [0.595, 9.175, 1.472], [0.653, 0.599, 7.879], [4.033, 4.737, 10.207], [7.455, 8.977, 5.006], [3.728, 10.499, 0.773], [10.108, 10.091, 3.558], [0.126, 7.149, 3.211], [8.675, 10.449, 1.273], [6.073, 9.144, 7.848], [1.285, 0.811, 1.621], [2.36, 9.044, 10.067], [8.457, 0.593, 10.014], [6.641, 5.412, 0.783], [6.445, 1.441, 1.679], [5.797, 5.233, 4.73], [2.027, 3.927, 1.018], [5.753, 2.206, 10.054], [4.325, 7.327, 0.698], [3.28, 6.643, 8.466], [4.622, 4.192, 7.492], [4.562, 4.45, 2.057], [2.465, 0.667, 10.149], [8.137, 8.843, 9.931], [9.916, 4.967, 7.449], [1.188, 10.912, 4.258], [10.551, 5.059, 10.975], [4.008, 2.081, 0.664], [9.427, 1.881, 2.443], [9.301, 7.469, 8.141], [9.666, 9.86, 6.894], [7.96, 5.479, 9.597], [7.643, 0.31, 3.852], [5.97, 9.854, 2.459], [4.955, 10.791, 5.17], [1.428, 5.34, 9.272], [9.045, 1.584, 5.477], [10.996, 2.165, 10.757], [2.968, 2.103, 6.231], [0.682, 7.934, 7.948], [0.464, 5.011, 4.67], [0.319, 2.783, 6.235], [6.076, 2.243, 4.578], [9.747, 7.055, 5.694], [8.976, 4.106, 4.855], [8.016, 2.931, 10.971], [7.876, 6.607, 3.75], [2.287, 3.098, 8.941], [1.746, 6.563, 0.572], [10.933, 10.456, 10.437], [2.273, 4.707, 6.673], [3.054, 3.718, 4.157], [10.808, 7.619, 10.571], [0.706, 8.642, 5.478]], "Sn": [[4.557, 9.506, 6.708], [8.257, 1.184, 0.882], [0.874, 9.019, 3.484], [6.355, 7.225, 5.166], [9.763, 5.85, 4.081], [7.091, 10.214, 9.118], [1.519, 7.359, 9.684], [3.449, 5.57, 0.841], [4.403, 8.69, 2.098], [6.309, 5.517, 2.779], [7.465, 2.3, 8.922], [0.866, 3.794, 10.436], [8.018, 2.502, 3.934], [2.514, 1.169, 8.043], [11.003, 0.795, 3.151], [1.686, 10.354, 0.277], [2.568, 2.389, 2.246], [5.694, 0.492, 3.408], [10.527, 0.904, 9.319], [9.604, 9.126, 0.048], [9.486, 3.188, 6.617], [10.942, 6.653, 1.253]], "W": [[3.294, 4.859, 8.505], [10.593, 8.319, 6.709], [1.535, 3.773, 5.325], [8.453, 5.93, 7.975], [4.39, 0.691, 10.576]]}}, "structure_relaxed_by_dft": {"cubic_cell_side_angstrom": 11.1, "positions_angstrom": {"In": [[8.573, 4.82, 0.516], [8.118, 9.188, 2.967], [8.058, 10.82, 5.83], [5.826, 3.351, 0.676], [2.935, 0.348, 4.99], [4.783, 3.583, 5.473]], "O": [[7.092, 6.363, 6.852], [9.854, 5.152, 2.225], [2.853, 10.44, 6.899], [3.775, 1.155, 3.228], [9.096, 7.79, 1.507], [5.866, 10.682, 10.559], [4.376, 0.631, 8.675], [2.855, 9.029, 3.263], [1.024, 2.452, 3.68], [9.456, 2.269, 8.352], [4.566, 7.745, 5.853], [7.544, 3.627, 7.386], [5.453, 7.319, 3.193], [7.361, 3.776, 2.499], [7.228, 0.543, 7.668], [0.548, 9.178, 1.476], [0.66, 0.59, 7.842], [4.055, 4.705, 10.211], [7.426, 8.965, 4.989], [3.724, 10.482, 0.786], [10.046, 10.071, 3.577], [0.12, 7.141, 3.203], [8.666, 10.42, 1.266], [6.068, 9.092, 7.824], [1.255, 0.822, 1.651], [2.378, 9.025, 10.074], [8.432, 0.569, 9.966], [6.616, 5.423, 0.768], [6.406, 1.445, 1.64], [5.788, 5.216, 4.716], [2.0, 3.925, 1.02], [5.722, 2.202, 9.986], [4.329, 7.319, 0.686], [3.291, 6.628, 8.49], [4.642, 4.185, 7.49], [4.542, 4.448, 2.059], [2.462, 0.666, 10.125], [8.105, 8.79, 9.928], [9.904, 4.933, 7.448], [1.149, 10.895, 4.298], [10.508, 5.027, 10.939], [3.976, 2.076, 0.655], [9.404, 1.9, 2.408], [9.299, 7.452, 8.154], [9.621, 9.854, 6.943], [7.913, 5.436, 9.56], [7.627, 0.329, 3.811], [5.965, 9.833, 2.436], [4.955, 10.75, 5.147], [1.437, 5.326, 9.265], [9.1, 1.566, 5.398], [10.964, 2.127, 10.701], [2.972, 2.103, 6.206], [0.701, 7.938, 7.945], [0.467, 5.01, 4.681], [0.335, 2.773, 6.236], [6.079, 2.239, 4.573], [9.694, 7.033, 5.713], [8.947, 4.105, 4.834], [7.991, 2.922, 10.912], [7.855, 6.602, 3.729], [2.3, 3.092, 8.923], [1.747, 6.56, 0.611], [10.908, 10.408, 10.386], [2.288, 4.707, 6.685], [3.056, 3.725, 4.149], [10.793, 7.584, 10.548], [0.669, 8.612, 5.464]], "Sn": [[4.551, 9.478, 6.694], [8.228, 1.178, 0.862], [0.839, 9.017, 3.484], [6.336, 7.208, 5.154], [9.742, 5.853, 4.082], [7.097, 10.166, 9.076], [1.538, 7.344, 9.673], [3.444, 5.566, 0.838], [4.387, 8.687, 2.08], [6.282, 5.514, 2.765], [7.443, 2.292, 8.871], [0.852, 3.767, 10.407], [8.003, 2.51, 3.9], [2.517, 1.16, 8.016], [10.942, 0.821, 3.201], [1.672, 10.344, 0.291], [2.551, 2.394, 2.243], [5.676, 0.503, 3.383], [10.485, 0.868, 9.263], [9.59, 9.084, 0.054], [9.475, 3.172, 6.576], [10.91, 6.618, 1.255]], "W": [[3.295, 4.831, 8.495], [10.552, 8.306, 6.73], [1.549, 3.77, 5.323], [8.44, 5.91, 7.954], [4.396, 0.679, 10.551]]}}, "run_times": ["r²SCAN response to a field in our DFT code, 4 runs (98 to 103 atoms): 30 to 35 s each on one H100."]}